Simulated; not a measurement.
{"formula": "SrNiF5", "space_group": "P2_1/c", "property": "band gap and magnetic moments under pressure", "method": {"name": "r²SCAN+U (U = 2.4 eV on Ni), from cells of slightly less and more volume with the shape and atoms relaxed, at 0 K", "program": "dft", "known_error": "In our tests of r²SCAN on nine mostly stiff crystals without moments, the gap's dE/d ln V was on average 1.0 eV from the measured one and its dE/dP 7 meV per GPa, though a soft crystal's error per GPa can be many times that, and those tests say nothing of a magnet's slopes."}, "notes": ["The remaining notes are on the crystal's structure and ground state.", "In our tests on five chlorides and bromides, the gap in r²SCAN with a U was up to 1.5 eV too narrow. We have tested no fluoride, whose gap may be several eV too narrow.", "r²SCAN+U can choose the wrong magnetic order, or give one to a crystal that really has none."], "caution": "Some of these results are doubtful; see the notes after them.", "structure": {"cell": {"a": 5.343, "b": 8.658, "c": 8.306, "beta": 111.93}, "sites": [["Sr", "4e", 0.0428, -0.0196, 0.2671], ["Ni", "4e", 0.3536, 0.2461, 0.5855], ["F", "4e", 0.007, 0.1816, 0.4965], ["F", "4e", 0.2488, 0.0552, 0.0457], ["F", "4e", 0.2944, 0.7071, 0.3326], ["F", "4e", 0.3034, 0.2397, 0.321], ["F", "4e", 0.5643, 0.5467, 0.873]], "relaxed_in": "r²SCAN+U (U = 2.4 eV on Ni)", "starting_structure": "a guess, made by putting other elements into a known structure and scaling its cell"}, "values": {"gap_slope_with_pressure_meV_per_GPa": 19.4, "gap_slope_with_log_volume_eV": -0.84, "least_direct_gap_slope_with_log_volume_eV": -0.96, "log_moment_slope_with_log_volume": 0.23, "hydrostatic_bulk_modulus_GPa": 43.4}, "ground_state": {"method": "r²SCAN+U", "program": "dft", "energy_above_hull_meV_per_atom": 15, "band_gap_eV": 2.14, "magnetic_order": "antiferromagnetic"}, "notes_on_the_results": {"notes": ["With 2% less and more volume (steps of 0.02 in ln V), and the shape and atoms relaxed, in the same magnetic order, the pressure changes by +0.94 and −0.80 GPa, which is a bulk modulus of 43.4 GPa. Each 1% of volume changes a by 0.11%, b by 0.63% and c by 0.22%, and the angles too.", "The r²SCAN+U gap changes by +16 meV when squeezed and by −17 meV when stretched, so dE/d ln V is −0.84 eV and dE/dP is 19.4 meV per GPa.", "The least direct gap changes by +19 meV when squeezed and by −19 meV when stretched, so its dE/d ln V is −0.96 eV and its dE/dP is 22.1 meV per GPa.", "The integral of the spin density's size, which is 0.17 μB per atom, changes by −0.48% when squeezed and by +0.44% when stretched, so d ln m/d ln V is 0.23.", "A slope of under 1 eV in the volume is within the method's error, so even its sign is unsure.", "The remaining notes are on the crystal's structure and ground state.", "The crystal's relaxation moved far from the starting structure.", "The crystal lies 15 meV per atom above another structure of this formula, one built by analogy with a form of BaMnF₅, in space group P2_12_12_1."]}, "run_times": {"this_property": ["r²SCAN+U relaxation in a fixed cell, 7 runs (28 atoms, 120 k-points, spin-polarised): from 2.0 min (2 steps) to 5.5 min (5 steps) on 16 vCPUs (Intel Xeon), summing to 23 min.", "r²SCAN+U single point with band energies, 3 runs (28 atoms, 120 k-points, bands at 60 k-points, spin-polarised): 98 s to 2.0 min each on 16 vCPUs (Intel Xeon), summing to 5.3 min.", "Together these used 7.5 vCPU-hours."]}}